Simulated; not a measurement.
{"material": "amorphous Zn₁O₀.₇₃N₀.₁₈ on monolayer WS₂", "family": "amorphous insulators on monolayer channels", "design": {"channel": "WS2", "host": "Zn", "guest": null, "share": 0.3, "nitrogen": 0.2}, "what": "one periodic stack of amorphous Zn₁O₀.₇₃N₀.₁₈ and monolayer WS₂, with two interfaces", "formula": "W12Zn84H8N16O64S24", "method": "A stack is periodic, with one perfect trigonal prismatic sheet of 12 formula units between the two faces of a film of the insulator. The film was melted and quenched alone by the learned potential PET-MAD, with every mass set to 25 u, and four hydrogens on each face, which extra anions balance (two H₂O in an oxide). Restraints kept it within 21 Å, the anions apart, and each hydrogen on an anion near its face. That potential, with D3's dispersion, laid the sheet on the film and set the stack's height. Then r²SCAN+rVV10 relaxed its atoms for up to about eight steps at Γ, and r²SCAN at one other k-point lined up the sheet and the film's middle by the potentials at their atoms. The insulator's edges are medians over 5 cells of the glass alone, which PET-MAD quenched and r²SCAN relaxed. They are from PBE0 with 1/ε∞ of exact exchange, in one snapshot of PET-MAD's zero-point and 300 K vibrations. The sheet is cut from the 2H crystal, as r²SCAN+rVV10 relaxes that. Its edges are the free sheet's in HSE06, each moved as spin–orbit coupling moves r²SCAN's. The code is our DFT code, but for the crystal, the spin–orbit shifts and the glass's ε∞, which are VASP's.", "check_against_measurements": {"summary": "This method failed its check, against 20 barriers for holes by photoemission on MoS₂ and WS₂ of one or more layers. A change of insulator was 1.31 eV off (root mean square), where 0.5 was allowed and predicting no change gives 1.28. The values were 1.0 eV off, and the worst, one each of TiO₂ and ZnO, 2.5 eV. Three changes of channel on silica were 0.95 eV off, against 0.57. Six conduction edges by internal photoemission were from 0.4 eV too low to 1.4 eV too high. These figures are from before hydrogen was tethered to the anions in the melt. The channel's gap, which the barrier for electrons subtracts, is unchecked, as are the density, the permittivity and the bonds.", "properties": {}}, "caveats": ["The barriers rest on the dipoles of the film's faces, which the potential and the assumed amount of hydrogen set, and the standard errors leave that out. The potential feels no long-range field, and nothing keeps a film unpolarised. So a stack's barriers are for the film's middle, between faces whose own can differ by 2 eV. An insulator that is grown on a sheet may meet it quite differently, and its screening of the sheet's gap isn't included.", "A stack has a gap if r²SCAN gives it over 0.3 eV at its one k-point. The others are averaged in, and the mean is unsound if they are the majority.", "By our own rule, a cell is partly crystallised if its cations' strongest Bragg peak is over half a perfect crystal's. Glassy ones have 0.15 to 0.4 of it, and some lie between.", "The hybrid's gaps of these glasses can miss those of real films by about 2 eV either way. Silica's is 9.9 eV against a measured 8.9 (Afanas'ev and Stesmans, 2000).", "The quick quench leaves defects in some films, such as molecules of water, or silicon with under four anions."], "this_stack": {"electron_barrier_ev": 0.12, "hole_barrier_ev": -0.052, "r2scan_gap_at_one_k_point_ev": 1.138}, "mean_of_all_stacks": {"electron_barrier_ev": 0.245, "hole_barrier_ev": -0.177, "percent_with_a_gap": 100.0}, "partly_crystallised": false, "strongest_bragg_peak_of_the_cations": 0.15, "closest_pair_across_without_hydrogen": {"atoms": "S–O", "angstrom": 2.77}, "hydrogens_on_no_anion": 0, "oxygens_with_two_or_more_hydrogens": 0, "quench_ps": 15.9, "structure_from_learned_potential": {"lattice_angstrom": [[10.97, 0.0, 0.0], [-5.485, 9.5, 0.0], [0.0, 0.0, 27.471]], "sites_fractional": [["W", 0.152, 0.6885, 0.0504], ["S", 0.8172, 0.3545, 0.9934], ["S", 0.8188, 0.3559, 0.1067], ["W", 0.3195, 0.0216, 0.0505], ["S", 0.9867, 0.6874, 0.9922], ["S", 0.9849, 0.6908, 0.1063], ["W", 0.1533, 0.1897, 0.0492], ["S", 0.8209, 0.8554, 0.9911], ["S", 0.8216, 0.8582, 0.1033], ["W", 0.3194, 0.5221, 0.0497], ["S", 0.9881, 0.1922, 0.9916], ["S", 0.9851, 0.1874, 0.106], ["W", 0.4845, 0.8548, 0.0498], ["S", 0.1511, 0.5217, 0.9933], ["S", 0.1522, 0.5219, 0.1073], ["W", 0.4859, 0.3551, 0.0497], ["S", 0.1555, 0.0234, 0.9921], ["S", 0.151, 0.022, 0.1063], ["W", 0.6533, 0.689, 0.0479], ["S", 0.3206, 0.3561, 0.9928], ["S", 0.3194, 0.356, 0.1067], ["W", 0.8207, 0.024, 0.0478], ["S", 0.4854, 0.6896, 0.9919], ["S", 0.4891, 0.6896, 0.1056], ["W", 0.6512, 0.1887, 0.0503], ["S", 0.3172, 0.8541, 0.994], ["S", 0.3193, 0.8547, 0.1078], ["W", 0.8193, 0.5225, 0.0494], ["S", 0.4849, 0.1868, 0.9932], ["S", 0.4858, 0.1896, 0.1077], ["W", 0.988, 0.8562, 0.0482], ["S", 0.6524, 0.5202, 0.9919], ["S", 0.6532, 0.5248, 0.1056], ["W", 0.9853, 0.355, 0.05], ["S", 0.6497, 0.0227, 0.993], ["S", 0.6547, 0.0213, 0.1059], ["N", 0.4407, 0.0244, 0.4895], ["Zn", 0.1919, 0.6389, 0.7594], ["Zn", 0.545, 0.8667, 0.7909], ["O", 0.8737, 0.2525, 0.4225], ["O", 0.0103, 0.8081, 0.6481], ["N", 0.9169, 0.1099, 0.5011], ["Zn", 0.6625, 0.6861, 0.7188], ["Zn", 0.9158, 0.1861, 0.2512], ["N", 0.8892, 0.3542, 0.8778], ["O", 0.5885, 0.0877, 0.3776], ["Zn", 0.997, 0.4821, 0.3179], ["O", 0.9006, 0.005, 0.2629], ["Zn", 0.7053, 0.5226, 0.7957], ["Zn", 0.0221, 0.9611, 0.6875], ["Zn", 0.4801, 0.0703, 0.6688], ["O", 0.8044, 0.8109, 0.572], ["Zn", 0.0273, 0.2405, 0.7242], ["Zn", 0.9335, 0.6907, 0.475], ["O", 0.851, 0.8076, 0.4608], ["O", 0.8593, 0.9987, 0.38], ["Zn", 0.6246, 0.46, 0.4447], ["Zn", 0.4294, 0.4012, 0.5205], ["Zn", 0.9893, 0.9382, 0.4115], ["O", 0.0613, 0.6134, 0.6987], ["Zn", 0.2222, 0.478, 0.3687], ["Zn", 0.2725, 0.0983, 0.5994], ["O", 0.987, 0.3361, 0.6699], ["N", 0.4999, 0.4586, 0.7988], ["Zn", 0.2992, 0.241, 0.4235], ["N", 0.2813, 0.5039, 0.8882], ["O", 0.598, 0.9536, 0.5596], ["Zn", 0.4518, 0.7537, 0.2654], ["O", 0.5786, 0.7526, 0.843], ["Zn", 0.8122, 0.639, 0.3549], ["O", 0.8002, 0.4534, 0.3277], ["O", 0.4626, 0.1529, 0.6071], ["Zn", 0.5689, 0.5843, 0.2105], ["N", 0.4322, 0.2284, 0.3725], ["Zn", 0.8672, 0.4416, 0.5286], ["O", 0.6776, 0.127, 0.6872], ["Zn", 0.9418, 0.4512, 0.4263], ["Zn", 0.443, 0.0707, 0.8863], ["N", 0.4068, 0.598, 0.2219], ["O", 0.3448, 0.4646, 0.3237], ["Zn", 0.3895, 0.4776, 0.7447], ["O", 0.1557, 0.0604, 0.4505], ["N", 0.1301, 0.7667, 0.4621], ["Zn", 0.0515, 0.2994, 0.4682], ["Zn", 0.9064, 0.4208, 0.7168], ["Zn", 0.4576, 0.2706, 0.2399], ["Zn", 0.4342, 0.2788, 0.8264], ["Zn", 0.3161, 0.2705, 0.3279], ["Zn", 0.5516, 0.1271, 0.5443], ["O", 0.5279, 0.1789, 0.2814], ["O", 0.0794, 0.674, 0.8102], ["N", 0.7855, 0.5922, 0.8623], ["Zn", 0.7642, 0.5121, 0.2607], ["Zn", 0.4917, 0.8798, 0.4956], ["O", 0.7538, 0.4294, 0.6645], ["O", 0.6038, 0.8695, 0.4424], ["Zn", 0.6545, 0.1756, 0.7572], ["O", 0.1318, 0.6026, 0.2718], ["Zn", 0.3315, 0.0104, 0.7725], ["Zn", 0.1111, 0.0702, 0.2577], ["Zn", 0.4114, 0.0579, 0.3379], ["O", 0.5306, 0.7338, 0.631], ["O", 0.745, 0.753, 0.1956], ["Zn", 0.7647, 0.0143, 0.6887], ["O", 0.0981, 0.5486, 0.3819], ["Zn", 0.4504, 0.5241, 0.6292], ["Zn", 0.5518, 0.8955, 0.376], ["O", 0.7403, 0.15, 0.2174], ["O", 0.2818, 0.082, 0.834], ["O", 0.0352, 0.3922, 0.7713], ["O", 0.4606, 0.2965, 0.4693], ["O", 0.8902, 0.627, 0.5472], ["O", 0.1509, 0.9231, 0.7345], ["Zn", 0.8033, 0.2517, 0.6338], ["Zn", 0.8091, 0.1443, 0.5486], ["Zn", 0.2061, 0.8019, 0.2573], ["Zn", 0.8556, 0.9182, 0.5144], ["O", 0.8106, 0.4848, 0.459], ["Zn", 0.546, 0.6151, 0.3325], ["O", 0.5828, 0.5796, 0.493], ["O", 0.7611, 0.9803, 0.8934], ["O", 0.5525, 0.2593, 0.8746], ["Zn", 0.5902, 0.3657, 0.7085], ["O", 0.2294, 0.3243, 0.52], ["O", 0.0539, 0.4568, 0.5068], ["O", 0.1424, 0.9865, 0.5507], ["O", 0.3653, 0.853, 0.7794], ["Zn", 0.2891, 0.1778, 0.713], ["Zn", 0.1796, 0.8139, 0.6806], ["Zn", 0.4414, 0.5529, 0.8424], ["O", 0.9276, 0.8941, 0.8221], ["Zn", 0.4884, 0.1472, 0.4342], ["O", 0.7398, 0.6643, 0.292], ["O", 0.6368, 0.5847, 0.3902], ["N", 0.3902, 0.8835, 0.8921], ["O", 0.8923, 0.5242, 0.2089], ["Zn", 0.5563, 0.8782, 0.8911], ["Zn", 0.8293, 0.1632, 0.8583], ["O", 0.8635, 0.0925, 0.6159], ["O", 0.3342, 0.6848, 0.5384], ["O", 0.9358, 0.2722, 0.3183], ["Zn", 0.4467, 0.7617, 0.6924], ["O", 0.1674, 0.3152, 0.4105], ["O", 0.5408, 0.456, 0.5832], ["Zn", 0.5518, 0.0521, 0.2394], ["Zn", 0.6499, 0.7198, 0.4418], ["Zn", 0.9887, 0.8113, 0.5786], ["Zn", 0.1099, 0.1225, 0.512], ["N", 0.4615, 0.1692, 0.728], ["Zn", 0.4204, 0.8063, 0.5938], ["O", 0.1795, 0.1371, 0.6518], ["O", 0.3971, 0.8761, 0.2352], ["N", 0.5688, 0.801, 0.3221], ["Zn", 0.1772, 0.5087, 0.6725], ["Zn", 0.2553, 0.7926, 0.8439], ["Zn", 0.1, 0.0592, 0.8447], ["N", 0.0858, 0.8819, 0.2535], ["Zn", 0.2397, 0.9576, 0.4863], ["Zn", 0.1598, 0.7574, 0.394], ["O", 0.1323, 0.1012, 0.3362], ["O", 0.2684, 0.8705, 0.34], ["Zn", 0.8403, 0.9814, 0.7822], ["Zn", 0.1059, 0.9064, 0.3236], ["Zn", 0.7021, 0.6161, 0.5492], ["Zn", 0.7409, 0.4032, 0.8879], ["O", 0.3633, 0.8655, 0.6546], ["Zn", 0.9383, 0.4574, 0.8167], ["Zn", 0.6092, 0.3254, 0.3414], ["O", 0.8196, 0.6698, 0.7415], ["O", 0.6062, 0.4356, 0.2168], ["Zn", 0.8914, 0.8043, 0.2432], ["O", 0.2364, 0.4313, 0.6183], ["O", 0.0511, 0.2025, 0.8576], ["N", 0.3127, 0.5921, 0.7239], ["Zn", 0.7703, 0.9089, 0.3144], ["O", 0.075, 0.3344, 0.2189], ["O", 0.9895, 0.7833, 0.3747], ["Zn", 0.6324, 0.3536, 0.6037], ["O", 0.7145, 0.0637, 0.7997], ["Zn", 0.2168, 0.4762, 0.5513], ["Zn", 0.2615, 0.4205, 0.2465], ["Zn", 0.0709, 0.2265, 0.6279], ["Zn", 0.7029, 0.8893, 0.6018], ["Zn", 0.1428, 0.3214, 0.8048], ["Zn", 0.9972, 0.7886, 0.7788], ["O", 0.5308, 0.5024, 0.6917], ["Zn", 0.8843, 0.6274, 0.6774], ["Zn", 0.0721, 0.3928, 0.894], ["Zn", 0.0227, 0.1824, 0.3607], ["Zn", 0.1842, 0.6649, 0.4992], ["Zn", 0.039, 0.4824, 0.2171], ["O", 0.2813, 0.2504, 0.253], ["Zn", 0.7953, 0.05, 0.4411], ["N", 0.9285, 0.0405, 0.7208], ["O", 0.6284, 0.8368, 0.73], ["O", 0.767, 0.3845, 0.7689], ["O", 0.2192, 0.2826, 0.7478], ["Zn", 0.7773, 0.2035, 0.3596], ["N", 0.7445, 0.2778, 0.5677], ["Zn", 0.7548, 0.7527, 0.8583], ["H", 0.7461, 0.1263, 0.1839], ["H", 0.8252, 0.4702, 0.1838], ["H", 0.3749, 0.6214, 0.1903], ["H", 0.7342, 0.8344, 0.1927], ["H", 0.8931, 0.6432, 0.8624], ["H", 0.3071, 0.4571, 0.9155], ["H", 0.8012, 0.9964, 0.9256], ["H", 0.306, 0.5994, 0.9028]]}, "structure_after_r2scan": {"lattice_angstrom": [[10.97, 0.0, 0.0], [-5.485, 9.5, 0.0], [0.0, 0.0, 27.471]], "sites_fractional": [["W", 0.0978, 0.7058, 0.0526], ["S", 0.7635, 0.3726, 0.9945], ["S", 0.7641, 0.3715, 0.1083], ["W", 0.2636, 0.0374, 0.0532], ["S", 0.9322, 0.7059, 0.9949], ["S", 0.9311, 0.7057, 0.1095], ["W", 0.0976, 0.2047, 0.0526], ["S", 0.7651, 0.8702, 0.9947], ["S", 0.7639, 0.8749, 0.1078], ["W", 0.2651, 0.5383, 0.0522], ["S", 0.9338, 0.207, 0.9943], ["S", 0.9296, 0.2047, 0.1088], ["W", 0.4294, 0.872, 0.052], ["S", 0.099, 0.5396, 0.9949], ["S", 0.0979, 0.5375, 0.1093], ["W", 0.4316, 0.3718, 0.0526], ["S", 0.0985, 0.0383, 0.9953], ["S", 0.0966, 0.0381, 0.1102], ["W", 0.5976, 0.7051, 0.0518], ["S", 0.2648, 0.3704, 0.9958], ["S", 0.2647, 0.3715, 0.1098], ["W", 0.7642, 0.0397, 0.0507], ["S", 0.4313, 0.7063, 0.9949], ["S", 0.4317, 0.7065, 0.1088], ["W", 0.5967, 0.2052, 0.0519], ["S", 0.2628, 0.8718, 0.9954], ["S", 0.2642, 0.8711, 0.1105], ["W", 0.7646, 0.5396, 0.0519], ["S", 0.4287, 0.2036, 0.9953], ["S", 0.4317, 0.2052, 0.11], ["W", 0.9315, 0.8718, 0.0524], ["S", 0.597, 0.5378, 0.9946], ["S", 0.5983, 0.5397, 0.1091], ["W", 0.9312, 0.372, 0.0515], ["S", 0.5949, 0.0384, 0.9945], ["S", 0.5978, 0.0386, 0.1087], ["N", 0.4509, 0.0153, 0.4888], ["Zn", 0.2063, 0.6577, 0.7605], ["Zn", 0.546, 0.8638, 0.7902], ["O", 0.875, 0.2474, 0.4209], ["O", 0.0195, 0.8069, 0.6475], ["N", 0.9249, 0.1028, 0.4975], ["Zn", 0.6735, 0.6899, 0.719], ["Zn", 0.9406, 0.1813, 0.2498], ["N", 0.8972, 0.3611, 0.878], ["O", 0.6074, 0.0775, 0.3694], ["Zn", 0.0206, 0.4743, 0.315], ["O", 0.9159, 0.9965, 0.259], ["Zn", 0.7109, 0.5206, 0.796], ["Zn", 0.0369, 0.9656, 0.6855], ["Zn", 0.4881, 0.0685, 0.6649], ["O", 0.8165, 0.8086, 0.5716], ["Zn", 0.0367, 0.2369, 0.7195], ["Zn", 0.9441, 0.6841, 0.4742], ["O", 0.859, 0.7985, 0.4598], ["O", 0.8722, 0.9945, 0.3775], ["Zn", 0.6297, 0.4499, 0.4461], ["Zn", 0.4398, 0.3908, 0.5249], ["Zn", 0.9961, 0.9241, 0.4099], ["O", 0.0729, 0.6167, 0.7006], ["Zn", 0.2298, 0.4648, 0.3689], ["Zn", 0.2854, 0.1106, 0.5929], ["O", 0.9999, 0.3412, 0.6691], ["N", 0.5062, 0.4626, 0.8034], ["Zn", 0.3077, 0.2325, 0.4228], ["N", 0.2851, 0.5263, 0.8886], ["O", 0.6125, 0.9497, 0.5585], ["Zn", 0.4709, 0.7409, 0.2618], ["O", 0.5878, 0.7613, 0.8456], ["Zn", 0.817, 0.6234, 0.3506], ["O", 0.8154, 0.4324, 0.3286], ["O", 0.4732, 0.1544, 0.6041], ["Zn", 0.6114, 0.5784, 0.2209], ["N", 0.4441, 0.2156, 0.3746], ["Zn", 0.8828, 0.4388, 0.5271], ["O", 0.6864, 0.1245, 0.6831], ["Zn", 0.9363, 0.4457, 0.4178], ["Zn", 0.4418, 0.067, 0.8861], ["N", 0.4388, 0.5817, 0.2221], ["O", 0.3506, 0.4472, 0.324], ["Zn", 0.4007, 0.4833, 0.7475], ["O", 0.1631, 0.0496, 0.4482], ["N", 0.1401, 0.7559, 0.4612], ["Zn", 0.0423, 0.2927, 0.4649], ["Zn", 0.9173, 0.42, 0.7168], ["Zn", 0.4663, 0.2593, 0.2353], ["Zn", 0.4383, 0.2823, 0.8305], ["Zn", 0.3311, 0.2552, 0.3262], ["Zn", 0.5635, 0.1205, 0.5436], ["O", 0.5312, 0.1704, 0.2816], ["O", 0.0833, 0.6765, 0.8109], ["N", 0.7923, 0.5944, 0.8634], ["Zn", 0.7696, 0.4645, 0.2603], ["Zn", 0.5031, 0.8711, 0.4942], ["O", 0.7677, 0.4311, 0.6642], ["O", 0.612, 0.8587, 0.4398], ["Zn", 0.6575, 0.1758, 0.7524], ["O", 0.1572, 0.5929, 0.2693], ["Zn", 0.3404, 0.0176, 0.7711], ["Zn", 0.1214, 0.0566, 0.2559], ["Zn", 0.4212, 0.0446, 0.3388], ["O", 0.5522, 0.7393, 0.6333], ["O", 0.7775, 0.7434, 0.1923], ["Zn", 0.7744, 0.0153, 0.6888], ["O", 0.1082, 0.5395, 0.3803], ["Zn", 0.4683, 0.527, 0.6307], ["Zn", 0.569, 0.8855, 0.3718], ["O", 0.7597, 0.1569, 0.2221], ["O", 0.2921, 0.0824, 0.8349], ["O", 0.03, 0.3758, 0.7717], ["O", 0.4618, 0.2895, 0.4712], ["O", 0.9017, 0.6223, 0.5464], ["O", 0.1603, 0.9221, 0.7339], ["Zn", 0.823, 0.2511, 0.6311], ["Zn", 0.8239, 0.1432, 0.5461], ["Zn", 0.232, 0.7953, 0.2591], ["Zn", 0.8633, 0.9115, 0.513], ["O", 0.8181, 0.4775, 0.4584], ["Zn", 0.5472, 0.5982, 0.3344], ["O", 0.5884, 0.5708, 0.4935], ["O", 0.7535, 0.0089, 0.8956], ["O", 0.5585, 0.257, 0.8777], ["Zn", 0.6053, 0.3691, 0.7077], ["O", 0.2398, 0.2932, 0.5411], ["O", 0.0714, 0.4467, 0.5098], ["O", 0.152, 0.9791, 0.5479], ["O", 0.3699, 0.8594, 0.7853], ["Zn", 0.3074, 0.1876, 0.7091], ["Zn", 0.1897, 0.8153, 0.6784], ["Zn", 0.4431, 0.5586, 0.8445], ["O", 0.9327, 0.899, 0.823], ["Zn", 0.49, 0.1383, 0.4354], ["O", 0.7481, 0.629, 0.2843], ["O", 0.647, 0.5723, 0.3891], ["N", 0.3812, 0.8783, 0.8986], ["O", 0.9154, 0.5262, 0.2087], ["Zn", 0.5526, 0.8817, 0.8906], ["Zn", 0.7995, 0.1744, 0.854], ["O", 0.8885, 0.1007, 0.6122], ["O", 0.3489, 0.6779, 0.5377], ["O", 0.9659, 0.2679, 0.3169], ["Zn", 0.4575, 0.7602, 0.6921], ["O", 0.1756, 0.3069, 0.4129], ["O", 0.5591, 0.4588, 0.5855], ["Zn", 0.5688, 0.0475, 0.243], ["Zn", 0.6583, 0.7088, 0.4409], ["Zn", 0.0017, 0.8081, 0.5775], ["Zn", 0.1178, 0.1177, 0.5078], ["N", 0.473, 0.1696, 0.7252], ["Zn", 0.4363, 0.8014, 0.5929], ["O", 0.1943, 0.138, 0.6494], ["O", 0.4209, 0.8685, 0.2333], ["N", 0.5887, 0.7868, 0.319], ["Zn", 0.1893, 0.5111, 0.6761], ["Zn", 0.2515, 0.7951, 0.8475], ["Zn", 0.1085, 0.061, 0.8439], ["N", 0.1102, 0.8736, 0.251], ["Zn", 0.2476, 0.9477, 0.4867], ["Zn", 0.1713, 0.7488, 0.3936], ["O", 0.1463, 0.0866, 0.3346], ["O", 0.2797, 0.8557, 0.3383], ["Zn", 0.8422, 0.9816, 0.7813], ["Zn", 0.1161, 0.8919, 0.3221], ["Zn", 0.7146, 0.614, 0.5485], ["Zn", 0.7472, 0.4074, 0.8893], ["O", 0.3733, 0.8615, 0.6533], ["Zn", 0.9476, 0.4618, 0.8153], ["Zn", 0.6225, 0.3049, 0.3437], ["O", 0.8272, 0.6692, 0.7423], ["O", 0.6269, 0.4109, 0.2105], ["Zn", 0.9164, 0.7703, 0.2405], ["O", 0.2587, 0.4466, 0.622], ["O", 0.1027, 0.2267, 0.8609], ["N", 0.3235, 0.5998, 0.7287], ["Zn", 0.7885, 0.9047, 0.3108], ["O", 0.094, 0.3297, 0.2141], ["O", 0.9934, 0.7685, 0.3719], ["Zn", 0.6498, 0.3524, 0.6025], ["O", 0.7134, 0.0651, 0.7967], ["Zn", 0.2314, 0.4683, 0.5526], ["Zn", 0.2778, 0.4119, 0.2452], ["Zn", 0.1005, 0.2358, 0.6204], ["Zn", 0.7238, 0.8957, 0.602], ["Zn", 0.1544, 0.3198, 0.8012], ["Zn", 0.0045, 0.7945, 0.7773], ["O", 0.5407, 0.5037, 0.6948], ["Zn", 0.8954, 0.628, 0.6778], ["Zn", 0.0782, 0.3835, 0.8881], ["Zn", 0.0434, 0.1721, 0.3603], ["Zn", 0.1969, 0.6548, 0.4981], ["Zn", 0.0606, 0.48, 0.2138], ["O", 0.2923, 0.238, 0.252], ["Zn", 0.8009, 0.041, 0.4384], ["N", 0.9364, 0.036, 0.7203], ["O", 0.6388, 0.8385, 0.7328], ["O", 0.7721, 0.3845, 0.7681], ["O", 0.2307, 0.2863, 0.7434], ["Zn", 0.7992, 0.1913, 0.3551], ["N", 0.7572, 0.2746, 0.566], ["Zn", 0.7572, 0.7493, 0.8557], ["H", 0.7646, 0.1398, 0.1879], ["H", 0.8472, 0.4788, 0.183], ["H", 0.4179, 0.6035, 0.1882], ["H", 0.7724, 0.8279, 0.1973], ["H", 0.9001, 0.6462, 0.8639], ["H", 0.3131, 0.4904, 0.9186], ["H", 0.7926, 0.0428, 0.9274], ["H", 0.3017, 0.6229, 0.8993]]}, "definitions": "The barrier for holes is the channel's valence edge less the insulator's, and that for electrons is the insulator's conduction edge less the channel's. By our own rule, the glass's valence edge passes over one filled level for every 20 anions, which in oxides usually puts it 0.2 to 0.7 eV under the highest, and with nitrogen can put it further. Its conduction edge passes over up to as many empty levels that are spread over fewer than ten atoms.", "run_times": ["r²SCAN and HSE06 on the channel in our DFT code, 2 runs (3 to 12 atoms): 22 to 28 s each on 16 vCPUs (AMD EPYC, Intel Xeon).", "melt, quench and vibrations of the glass with PET-MAD, 6 runs (147 atoms): 2,649 to 4,424 s each on 4 vCPUs (AMD EPYC).", "r²SCAN relaxation of the glass in our DFT code, with no result: 371 s on 16 vCPUs (AMD EPYC).", "r²SCAN relaxation of the glass in our DFT code, 5 runs (147 atoms): 238 to 810 s each on 16 vCPUs (AMD EPYC, Intel Xeon).", "levels of the glass in our DFT code, once with HSE06 and twice with dielectric-dependent PBE0, 5 runs (147 atoms): 733 to 990 s each on 16 vCPUs (AMD EPYC).", "melt and quench of the film with PET-MAD, 16 runs (172 atoms): 2,183 to 4,288 s each on 4 vCPUs (AMD EPYC).", "relaxation of the sheet on the film with PET-MAD and D3, 16 runs (208 atoms): 386 to 976 s each on 4 vCPUs (AMD EPYC, Intel Xeon).", "r²SCAN+rVV10 relaxation of the stack in our DFT code, 16 runs (208 atoms): 102 to 219 s each on 16 vCPUs (AMD EPYC, Intel Xeon)."]}